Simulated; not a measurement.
{"formula": "Ba2MoO5", "space_group": "Pna2_1", "property": "band gap under pressure", "method": {"name": "r²SCAN, from cells of slightly less and more volume with the shape and atoms relaxed, at 0 K", "program": "dft", "known_error": "In our tests of r²SCAN on nine mostly stiff crystals without moments, the gap's dE/d ln V was on average 1.0 eV from the measured one and its dE/dP 7 meV per GPa, though a soft crystal's error per GPa can be many times that."}, "notes": ["The remaining notes are on the crystal's structure and ground state.", "In a wide-gap oxide of Ti, V, Nb, Ta, Mo or W, the gap in r²SCAN is typically 0 to 15% below the measured edge of absorption, by our tests."], "caution": "Some of these results are doubtful; see the notes after them.", "structure": {"cell": {"a": 7.474, "b": 11.373, "c": 5.825}, "sites": [["Ba", "4a", 0.0228, 0.2123, 0.0045], ["Ba", "4a", 0.1898, 0.4158, 0.5], ["Mo", "4a", 0.1894, 0.0692, 0.5054], ["O", "4a", 0.0138, 0.0029, 0.7158], ["O", "4a", 0.0354, 0.1958, 0.4754], ["O", "4a", 0.1638, 0.6192, 0.2282], ["O", "4a", 0.182, 0.6138, 0.7467], ["O", "4a", 0.2249, 0.4101, 0.9716]], "relaxed_in": "r²SCAN", "starting_structure": "a guess, made by putting other elements into another crystal's structure, and relaxing or resizing it with learned potentials"}, "values": {"gap_slope_with_pressure_meV_per_GPa": null, "gap_slope_with_log_volume_eV": null, "least_direct_gap_slope_with_log_volume_eV": null, "hydrostatic_bulk_modulus_GPa": 63.0}, "ground_state": {"method": "r²SCAN", "program": "dft", "energy_above_hull_meV_per_atom": 0, "band_gap_eV": 3.15, "magnetic_order": "none"}, "notes_on_the_results": {"notes": ["With 2% less and more volume (steps of 0.02 in ln V), and the shape and atoms relaxed, the pressure changes by +1.41 and −1.11 GPa, which is a bulk modulus of 63.0 GPa. Each 1% of volume changes a by 0.55%, b by 0.03% and c by 0.42%.", "The r²SCAN gap changes by −131 meV when squeezed and by +29 meV when stretched. Those make no single slope. The squeezed side alone gives a dE/d ln V of 6.55 eV and the stretched side 1.46, and neither counts as a result.", "The least direct gap changes by −50 meV when squeezed and by +17 meV when stretched. Those make no single slope. The squeezed side alone gives a dE/d ln V of 2.52 eV and the stretched side 0.85, and neither counts as a result."]}, "run_times": {"this_property": ["r²SCAN relaxation in a fixed cell, 8 runs (32 atoms, 80 k-points): from 49 s (4 steps) to 78 s (6 steps) on 16 vCPUs (AMD EPYC), summing to 8.3 min.", "r²SCAN single point with band energies, 3 runs (32 atoms): from 25 s (16 k-points, bands at 36 k-points) to 29 s (16 k-points, bands at 37 k-points) on 16 vCPUs (AMD EPYC), summing to 80 s.", "Together these used 2.6 vCPU-hours."]}}